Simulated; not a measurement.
{"formula": "Ba2CdS2F2", "space_group": "P-4m2", "property": "effective masses", "method": {"name": "r²SCAN without spin–orbit coupling or phonons, as the bare bands' conductivity masses, averaged over each edge's carriers at 300 K", "program": "The DFT code and BoltzTraP2 26.3.1", "known_error": "In our tests against HSE06 with spin–orbit coupling, r²SCAN's mean masses were 8% off for the electrons of 12 semiconductors and 13% off for the holes of nine, which were mostly too light."}, "notes": ["A carrier's mass is the harmonic mean over directions.", "The distance to the next band is the least at one k-point, among the states within 0.1 eV of the edge.", "Spin–orbit coupling splits a degenerate valence top, and can make the holes' density-of-states mass lighter.", "Values are capped at 50 mₑ. A heavier mass is only rough, and the interpolation's noise can make it far too light.", "The remaining notes are on the crystal's structure and ground state.", "The gap in r²SCAN is typically 20 to 30% too narrow, by our tests."], "structure": {"cell": {"a": 4.167, "c": 9.401}, "sites": [["Ba", "2g", 0, 0.5, 0.3307], ["Cd", "1a", 0, 0, 0], ["S", "2g", 0, 0.5, 0.8347], ["F", "1c", 0.5, 0.5, 0.5], ["F", "1d", 0, 0, 0.5]], "relaxed_in": "r²SCAN", "starting_structure": "a calculated one from the Open Quantum Materials Database"}, "values": {"electron_mass_mₑ": 0.42, "electron_masses_by_direction_mₑ": {"in the ab plane": 0.35, "along c": 0.65}, "electron_density_of_states_mass_mₑ": 0.42, "effective_density_of_conduction_states_at_300_K_per_cm3": 6.7e+18, "conduction_bottom_at": "Γ", "distance_to_the_next_conduction_band_eV": 0.86, "hole_mass_mₑ": 1.7, "hole_masses_by_direction_mₑ": {"in the ab plane": 1.1, "along c": "over 50"}, "hole_density_of_states_mass_mₑ": 4.8, "effective_density_of_valence_states_at_300_K_per_cm3": 2.7e+20, "valence_top_at": "Γ", "distance_to_the_next_valence_band_eV": 0.0}, "ground_state": {"method": "r²SCAN", "program": "dft", "energy_above_hull_meV_per_atom": 17, "magnetic_order": "none"}, "notes_on_the_results": {"notes": ["Holes, whose edge lies at Γ: 1.11 mₑ in the ab plane and 130 along c, with a harmonic mean of 1.66. Their density-of-states mass, with all bands and valleys, is 4.84 mₑ. Two bands meet at the edge, to within 5 meV."]}, "run_times": {"this_property": ["r²SCAN single point with band energies, 4 runs (7 atoms, 64 k-points): from 9 s (bands at 1 k-point) to 18 s (bands at 40 k-points) on 4 vCPUs (Intel Xeon), summing to 60 s.", "r²SCAN single point with band energies, 3 runs (7 atoms, 64 k-points): from 8 s (bands at 210 k-points) to 20 s (bands at 320 k-points) on 16 vCPUs (Intel Xeon), summing to 36 s.", "BoltzTraP2, band interpolation and Boltzmann transport (7 atoms, 4 bands, 444 irreducible k-points): 13 s on 4 vCPUs (AMD EPYC).", "Together these used 14 vCPU-minutes."]}}